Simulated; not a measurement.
{"film": "amorphous In–Ga–Zn oxide (In:Ga:Zn = 1:2:1)", "defect": "one H in an oxygen vacancy", "method": "Plane-wave PAW DFT in VASP 6.6.1, with the potentials In_d, Ga_d_GW, Zn, O and H, at 450 eV, in a periodic amorphous cell of about 72 metal atoms, made self-consistent at the one k-point (¼, ¼, ¼). Each run begins with a rough one in PBEsol, which in a charged cell gives a BRMIX warning, as it starts from neutral atoms. Every run is a single point at a structure that r²SCAN relaxed in our DFT code, in a cell that a learned potential had quenched. A defect's structure is a minimum from a search about one site. It needn't be the lowest there, nor its charge the stable one. The cell has one defect for about 100 O, and a uniform background cancels any charge. Its O are matched to the perfect film's by the least movement, which also names any vacant site, and a distance from the defect is from the nearest of that site and its H. r²SCAN and LAK are meta-GGAs, and HSE06 is a screened hybrid. A quadrupole coupling, as NMR sees it, is C_Q = eQV_zz/h, where V_zz is the largest principal value in size of the electric field gradient at the nucleus, with the atoms at rest and no spin. η is that tensor's asymmetry, from 0 to 1, and near 1 the sign of C_Q means little. Q is 2.85783 for ²H, −25.58 for ¹⁷O, 772 for ¹¹⁵In, 107 for ⁷¹Ga and 122 for ⁶⁷Zn, in mb (Pyykkö, Mol. Phys. 116, 1328, 2018), the last good to 8%. The cores are frozen, so their polarisation is left out. The atoms described are any H, any hydroxyl's O, the nearest metal to any H on metal and, where electrons are trapped, the nearby metal or pair of metals whose spheres gain most s electrons in r²SCAN. Beside an H, those must also match the metals that hold the electrons in our DFT code. If that leaves no O or no metal, the most changed one is added, which is that within 4 Å whose 1s level the defect moves most, up or down. In, Ga and Zn count as bonded to O within 2.65, 2.35 and 2.5 Å, and to H within 2.45, 2.2 and 2.25, and H to O within 1.3.", "film's_making": "The film is modelled by 8 cubic, periodic and stoichiometric cells of 171 atoms, with no surface and no hydrogen of their own. A learned potential cooled each from a melt, at 10 K/ps from 1,900 to 700 K, at no pressure. r²SCAN relaxed the cells to zero pressure, though a cube keeps a shear stress of about 1 GPa, and aged them: it put a vacancy (neutral, and +2) or a proton at each O, or a hydride beside each metal atom, relaxed, undid that and relaxed again, and kept any form that was over 0.04 eV lower with no O–O or metal–metal bond. A wider search can still find lower ones. A sputtered or ALD film isn't made so, and its structure may differ.", "known_errors": "Against PySCF's r²SCAN with all electrons in 11 small molecules, the gradients at In, Ga and Zn were on average 10 to 12% too small with the usual potentials, and 2 to 4% with semicore ones, which free the next s and p shells. With either they were about 4% too small at O, and 3% too large at H. In four cells of amorphous InGaZnO₄, semicore potentials raised In's by 10%, Ga's by 9% and Zn's by 4%. No value here is corrected for that. In five defects' cells with the usual potentials, a cutoff of 600 eV or four k-points moved an element's in r²SCAN by under 1% on average. No larger cell was tried, and no second code has repeated a film.", "lab_check": "Against seven measured couplings of Zn, Ga and O in crystalline oxides and hydroxides, r²SCAN's median miss was 20%, which misses our bar of 15%, LAK's 20% and HSE06's 18%. r²SCAN's were 20 to 26% too small at three Ga, 43% at the one Zn, and up to 17% too large at three O. With semicore potentials, which we tried afterwards, its median miss was 18%. We found none at In or H, or in a film.", "series": "Quadrupole couplings: single H atoms in oxygen vacancies in amorphous In–Ga–Zn oxide (In:Ga:Zn = 1:2:1)", "cell": {"name": "cell 5, site 163", "atoms_with_no_defect": "In18 Ga36 Zn18 O99", "side_Å": 13.03, "film's_density_g/cm³": 5.66}, "charge": "−1", "hydrogen_is": "H on metal", "metals_about_the_vacant_site_in_the_perfect_film": "InGaZn", "atoms_within_4_Å_of_the_defect_or_described_below,_by_their_numbers_in_this_cell,_xyz_in_Å": "the vacant site: 0.38 -0.27 -0.58; H 170: 0.00 0.00 0.00; Ga 42: -1.21 -1.04 -0.18; Zn 59: 0.54 1.84 -0.41; O 113: -1.57 -0.69 -2.05; O 156: 2.21 1.37 -1.18; In 12: 2.35 -1.07 -2.00; O 140: -0.21 2.41 1.25; O 122: -2.41 -0.53 1.19; O 114: -1.08 -2.84 0.08; Zn 61: 2.61 -2.09 0.37; Ga 25: -0.52 -0.37 -3.62; O 111: 0.96 -1.44 -3.61; Ga 46: 0.17 1.84 2.96; O 155: 1.74 0.92 2.90; Zn 62: 1.07 -0.84 3.28; O 86: -0.36 3.20 -1.62; O 141: -0.05 1.46 -3.75; O 100: 3.82 -0.50 0.64; Ga 26: 3.78 1.16 -0.14; O 105: -0.49 -2.09 3.12; Zn 57: -0.30 -3.40 1.77; Ga 49: -3.80 0.60 0.85; O 169: 2.53 -1.90 2.42", "about_this_form": ["A wider search in r²SCAN has since found a lower form at this site and charge.", "In r²SCAN this form's highest filled level lies over the conduction edge or within 0.3 eV of it, so in a larger cell the band may take its electrons.", "The perfect film here is a lower form of the cell, to which the search for this defect led.", "Its H is bonded as at charge +1, and metals nearby trap the two further electrons. Except in Ga-rich films with no In, such forms nearly always lie over their site's form at +1 in HSE06, even with the Fermi level at the conduction edge."], "nuclei": [{"nucleus": "²H of atom 170", "is": "an H on metal", "neighbours_(and_how_many_O_each_metal_has)": "Ga at 1.60 Å (3 O), Zn at 1.96 Å (3 O); nearest O at 2.67 and 2.73 Å", "C_Q_MHz": {"r²SCAN": 0.076, "LAK": 0.079, "HSE06": 0.078}, "η": {"r²SCAN": 0.11, "LAK": 0.1, "HSE06": 0.12}}, {"nucleus": "¹⁷O of atom 100", "is": "the most changed O within 4 Å", "neighbours_(and_how_many_O_each_metal_has)": "Ga at 1.83 Å (4 O), Ga at 1.90 Å (5 O), Zn at 2.02 Å (3 O)", "from_the_defect_Å": 3.66, "in_the_perfect_film": "Ga at 1.88 Å (4 O), Ga at 2.00 Å (5 O), Zn at 2.05 Å (4 O), Zn at 2.44 Å (5 O)", "moved_from_there_Å": 0.25, "in_the_perfect_film_in_r²SCAN": {"C_Q_MHz": 4.19, "η": 0.27}, "C_Q_MHz": {"r²SCAN": -3.87, "LAK": -3.66, "HSE06": -4.1}, "η": {"r²SCAN": 0.94, "LAK": 0.89, "HSE06": 0.94}}, {"nucleus": "⁷¹Ga of atom 42", "is": "the nearest metal to an H on metal", "neighbours": "O at 1.82, 1.89 and 1.94 Å; H at 1.60 Å; nearest metal Zn at 3.19 Å", "from_the_defect_Å": 1.6, "in_the_perfect_film": "O at 1.82, 1.83, 1.90 and 1.94 Å; nearest metal Ga at 3.23 Å", "moved_from_there_Å": 0.23, "in_the_perfect_film_in_r²SCAN": {"C_Q_MHz": -20.1, "η": 0.6}, "C_Q_MHz": {"r²SCAN": -24.0, "LAK": -23.9, "HSE06": -24.7}, "η": {"r²SCAN": 0.68, "LAK": 0.69, "HSE06": 0.68}}, {"nucleus": "¹¹⁵In of atom 12", "is": "a metal with a share of the trapped electrons", "neighbours": "O at 2.13, 2.16, 2.16 and 2.58 Å; nearest metal Zn at 2.59 Å", "from_the_defect_Å": 2.55, "in_the_perfect_film": "O at 2.10, 2.11, 2.12, 2.15 and 2.18 Å; nearest metal Zn at 3.11 Å", "moved_from_there_Å": 0.63, "s_electrons_gained_in_r²SCAN": 0.18, "in_the_perfect_film_in_r²SCAN": {"C_Q_MHz": 179, "η": 0.23}, "C_Q_MHz": {"r²SCAN": -290, "LAK": -303, "HSE06": -313}, "η": {"r²SCAN": 0.31, "LAK": 0.28, "HSE06": 0.31}}, {"nucleus": "⁶⁷Zn of atom 61", "is": "a metal with a share of the trapped electrons", "neighbours": "O at 2.02, 2.06 and 2.14 Å; nearest metal In at 2.59 Å", "from_the_defect_Å": 3.03, "in_the_perfect_film": "O at 1.94, 1.99, 2.04, 2.12 and 2.44 Å; nearest metal Zn at 2.66 Å", "moved_from_there_Å": 0.57, "s_electrons_gained_in_r²SCAN": 0.06, "in_the_perfect_film_in_r²SCAN": {"C_Q_MHz": -28.7, "η": 0.62}, "C_Q_MHz": {"r²SCAN": -15.5, "LAK": -16.6, "HSE06": -16.9}, "η": {"r²SCAN": 0.86, "LAK": 0.79, "HSE06": 0.79}}], "other_atoms_within_4_Å": {"columns": "the atom (and its neighbours), its distance from the defect in Å, C_Q in MHz in the perfect film in r²SCAN, the same here in r²SCAN, LAK and HSE06, and η here in r²SCAN", "rows": ["Zn 59 (3 O and 1 H, was 4 O) 1.96 21.0 33.3 33.7 33.8 0.89", "O 113 (Ga3) 2.48 4.95 5.83 5.46 6.05 0.58", "O 156 (InGaZn2) 2.54 -2.25 -3.41 -3.27 -3.57 0.99", "O 140 (InGaZn) 2.73 5.05 4.86 4.47 5.07 0.40", "O 122 (InGa2) 2.74 6.13 6.10 5.67 6.35 0.41", "O 114 (Ga2Zn) 3.02 4.39 -4.68 -4.47 -4.86 0.84", "Ga 25 (4 O) 3.17 -10.9 -12.6 -12.6 -13.1 0.40", "O 111 (InGa2) 3.30 5.90 5.61 5.18 5.85 0.85", "Ga 46 (4 O) 3.49 21.5 22.2 22.2 23.0 0.15", "O 155 (GaZn2) 3.50 5.17 5.11 4.70 5.33 0.07", "Zn 62 (4 O) 3.55 -21.3 19.4 19.7 -19.8 0.96", "O 86 (Ga2Zn) 3.60 5.61 5.49 5.11 5.67 0.34", "O 141 (Ga3) 3.64 5.01 5.37 5.11 5.54 0.55", "Ga 26 (4 O) 3.71 20.0 -17.1 -17.2 -17.7 0.90", "O 105 (In2Zn2) 3.79 1.05 1.10 1.08 1.07 0.54", "Zn 57 (4 O) 3.85 19.1 25.1 25.6 25.6 0.23", "Ga 49 (4 O) 3.94 21.6 19.5 19.3 20.1 0.41", "O 169 (Ga2Zn2) 3.98 -1.99 -1.77 -1.70 -1.87 0.47"]}, "run_times": ["r²SCAN ground state, with core levels and field gradients, in VASP, 2 runs (171 atoms): 465 to 566 s each on 16 vCPUs (AMD EPYC).", "LAK ground state, with core levels and field gradients, in VASP (171 atoms): 1,132 s on 16 vCPUs (AMD EPYC).", "HSE06 ground state, with core levels and field gradients, in VASP (171 atoms): 4,057 s on 16 vCPUs (AMD EPYC)."]}